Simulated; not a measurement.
{"formula": "CsTl(SH)2", "space_group": "I4/m", "property": "band gap", "method": {"name": "HSE06, without phonons or spin–orbit coupling, but for the values that name the coupling", "program": "dft", "known_error": "In our tests on 56 compounds of Tl, Pb or Bi, HSE06 without spin–orbit coupling missed the measured gap by 0.5 eV on average, and was usually too wide."}, "notes": ["The change that spin–orbit coupling makes to the gap is from HSE06 made self-consistent with it.", "In our tests on 16 gaps under 4 eV, HSE06 with the coupling was 0.2 eV narrower than measured on average, and it can be 1 eV narrower in an ionic crystal.", "Coordinates of k are in the reciprocal axes of the conventional cell."], "structure": {"cell": {"a": 7.736, "c": 9.365}, "sites": [["Cs", "4d", 0, 0.5, 0.25], ["Tl", "4e", 0, 0, 0.1958], ["H", "8h", 0.2402, 0.3963, 0], ["S", "8h", 0.2212, 0.7528, 0]], "relaxed_in": "r²SCAN+rVV10", "starting_structure": "a calculated one, made by putting other elements into a structure from the Materials Project or the Crystallography Open Database and relaxing it with the learned potential PET-OMat"}, "values": {"band_gap_eV": 2.83, "gap_type": "direct", "valence_top_at": "zone-boundary point k = (0, 0, 1)", "conduction_bottom_at": "zone-boundary point k = (0, 0, 1)", "least_direct_gap_eV": 2.83, "band_gap_with_spin_orbit_eV": 2.61, "least_direct_gap_with_spin_orbit_eV": 2.61}, "ground_state": {"method": "r²SCAN+rVV10", "program": "dft", "energy_above_hull_meV_per_atom": 14, "band_gap_eV": 2.37, "band_gap_with_spin_orbit_eV": 2.15, "magnetic_order": "none"}, "run_times": {"this_property": ["HSE06 single point with band energies (12 atoms, 45 k-points, bands at 4 k-points): 21 s on 16 vCPUs (Intel Xeon).", "HSE06 single point (12 atoms, 16 k-points): 6 s on 16 vCPUs (Intel Xeon).", "HSE06+SOC single point (12 atoms, 16 k-points): 19 s on 16 vCPUs (AMD EPYC).", "Together these used 12 vCPU-minutes."]}}